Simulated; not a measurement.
{"formula": "Co3(C2O4)(SeO3)2", "space_group": "C2/m", "property": "a calculation that gave no result", "of": {"calculation": "the dielectric response"}, "method": {"name": "the dielectric response, for the crystal as relaxed in r²SCAN+U (U = 2.3 eV on Co)", "program": "dft"}, "notes": ["Perturbation theory here doesn't take r²SCAN+U with spin. So this calculation moves atoms for the vibrations and the Born charges, and takes the electronic permittivity from HSE06, or failing that from PBEsol. It also repeats the whole in PBEsol, for comparison.", "The remaining notes are on the crystal's structure and ground state.", "In our tests on oxides, the gap in r²SCAN with a U missed measured ones by 0.5 eV on average, and was about as often too wide as too narrow.", "r²SCAN+U can choose the wrong magnetic order, or give one to a crystal that really has none."], "structure": {"cell": {"a": 9.212, "b": 6.532, "c": 7.818, "beta": 117.24}, "sites": [["Co", "2a", 0, 0, 0], ["Co", "4i", 0.3085, 0, 0.8186], ["C", "4i", 0.043, 0, 0.4345], ["Se", "4i", 0.3414, 0, 0.2575], ["O", "4i", 0.0508, 0, 0.7444], ["O", "4i", 0.1953, 0, 0.5161], ["O", "4i", 0.4418, 0, 0.1219], ["O", "8j", 0.197, 0.1882, 0.1527]], "relaxed_in": "r²SCAN+U (U = 2.3 eV on Co)", "starting_structure": "a calculated one from the Materials Project"}, "ground_state": {"method": "r²SCAN+U", "program": "dft", "energy_above_hull_meV_per_atom": 102, "magnetic_order": "antiferromagnetic"}, "notes_on_the_results": {"notes": ["It was stopped before it finished."]}, "run_times": {"this_calculation": ["r²SCAN+U finite-difference Γ-point phonons with their ground state, unfinished (34 atoms, 45 k-points, spin-polarised): 5.0 h on 16 vCPUs (AMD EPYC)."]}}